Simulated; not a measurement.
{"formula": "CsRb2NpBr6", "space_group": "P2_1/c", "property": "magnetic ground state among collinear orders", "method": {"name": "r²SCAN+U (U = 1 eV on Np)", "program": "dft", "known_error": "Our tests don't give its error for the magnetic order of a compound of Np or Pu, and it can choose the wrong order, or give one to a crystal that really has none."}, "notes": ["The moments are spins alone, and a site's is that within a sphere whose radius is about 0.4 of its atom's shortest bond.", "The values with spin–orbit coupling rest on a further run, with no atom moved and the spins started along c. All the others leave it out. A small change in an actinide's spin doesn't show that the coupling matters little.", "The moments on neptunium are the spins alone, without the orbital moment, which opposes the spin and is usually as large or larger. The real moments on neptunium, and their order, may be quite different, or they may vanish.", "This is the lowest state found from six collinear starts."], "caution": "Some of these results are doubtful; see the notes after them.", "values": {"magnetic_order": "ferromagnetic", "kind_of_order_is_decided_in_this_method": false, "net_moment_μB_per_formula_unit": 4.0, "magnetisation_T": 0.11, "site_moments_μB": {"Np": 3.78}, "with_spin_orbit": {"sizes_of_spin_moments_μB": {"Np": 3.65}, "net_spin_moment_μB_per_formula_unit": 3.88}, "without_it_on_the_same_k_points": {"sizes_of_spin_moments_μB": {"Np": 3.78}, "net_spin_moment_μB_per_formula_unit": 4.0}}, "structure": {"cell": {"a": 8.17, "b": 9.014, "c": 14.645, "beta": 127.72}, "sites": [["Cs", "2a", 0, 0, 0], ["Rb", "4e", 0.2682, 0.0782, 0.736], ["Np", "2d", 0.5, 0, 0.5], ["Br", "4e", 0.1247, 0.0837, 0.2751], ["Br", "4e", 0.2649, 0.6678, 0.0531], ["Br", "4e", 0.4432, 0.2336, 0.0928]], "relaxed_in": "r²SCAN+U (U = 1 eV on Np)", "starting_structure": "a calculated one from the Alexandria database"}, "ground_state": {"method": "r²SCAN+U", "program": "dft", "energy_above_hull_meV_per_atom": 28}, "notes_on_the_results": {"notes": ["The magnetic order is undecided, since the lowest states are too close to rank with confidence. One of them has opposed spins and no net moment, and the values are for another. The spins lie 8.2 Å or more apart and hardly couple, so they would be paramagnetic at all but the lowest temperatures.", "The electrons with a U may settle in several states, and this is the lowest that a search found in this cell."]}}